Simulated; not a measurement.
{"formula": "Cs2CuHgCl6", "space_group": "I4/mmm", "property": "effective masses", "method": {"name": "r²SCAN+rVV10 without spin–orbit coupling or phonons, as the bare bands' conductivity masses, averaged over each edge's carriers at 300 K", "program": "The DFT code and BoltzTraP2 26.3.1"}, "notes": ["A carrier's mass is the harmonic mean over directions.", "The distance to the next band is the least at one k-point, among the states within 0.1 eV of the edge.", "The masses are averaged over magnetic domains.", "The moments are held in their order, which a real crystal may have lost at 300 K. Another order, even of nearly the same energy, can halve or double a heavy mass.", "The remaining notes are on the crystal's structure and ground state.", "Without a U, the gap in r²SCAN+rVV10 of a compound with moments on an open d shell can be several times too narrow.", "r²SCAN+rVV10 can choose the wrong magnetic order, or give one to a crystal that really has none."], "caution": "Some of these results are doubtful; see the notes after them.", "structure": {"cell": {"a": 7.306, "c": 10.446}, "sites": [["Cs", "4d", 0, 0.5, 0.25], ["Cu", "2a", 0, 0, 0], ["Hg", "2b", 0, 0, 0.5], ["Cl", "4e", 0, 0, 0.2728], ["Cl", "8h", 0.2212, 0.2212, 0]], "relaxed_in": "r²SCAN+rVV10", "starting_structure": "a calculated one, made by putting other elements into a structure from the Materials Project or the Crystallography Open Database and relaxing it with the learned potential PET-OMat"}, "values": {"electron_mass_mₑ": 3.6, "electron_masses_by_direction_mₑ": {"in the ab plane": 3.2, "along c": 4.7}, "electron_density_of_states_mass_mₑ": 4.7, "effective_density_of_conduction_states_at_300_K_per_cm3": 2.5e+20, "distance_to_the_next_conduction_band_of_its_spin_eV": 1.53, "hole_mass_mₑ": 2.3, "hole_masses_by_direction_mₑ": {"in the ab plane": 2.0, "along c": 3.2}, "hole_density_of_states_mass_mₑ": 3.4, "effective_density_of_valence_states_at_300_K_per_cm3": 1.6e+20, "distance_to_the_next_valence_band_of_its_spin_eV": 0.58}, "ground_state": {"method": "r²SCAN+rVV10", "program": "dft", "energy_above_hull_meV_per_atom": 0, "magnetic_order": "antiferromagnetic"}, "notes_on_the_results": {"notes": ["The gap of these bands, 0.89 eV, is well under HSE06's, 2.30, but HSE06 can overstate the gaps of such compounds, so either may be the nearer.", "The magnetic cell is twice as large as the crystal's primitive cell. That folds the bands, so the next band can be the same one, brought from another wavevector."], "on_the_method": {"known_error": "We have no test on magnets or on bands as narrow as its electrons', whose masses depend strongly on the functional, and whose real carriers often hop as small polarons."}}, "run_times": {"this_property": ["r²SCAN+rVV10 single point with band energies, 6 runs (20 atoms, 108 k-points, spin-polarised): from 13 s (bands at 2 k-points) to 3.6 min (bands at 320 k-points) on 16 vCPUs, summing to 8.8 min.", "BoltzTraP2, band interpolation and Boltzmann transport (20 atoms, 4 bands, 511 irreducible k-points): 3 s on 4 vCPUs (Intel Xeon).", "Together these used 2.3 vCPU-hours."]}}